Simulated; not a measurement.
{"formula": "BaSn2S5", "space_group": "Pccn", "property": "relaxed structure and ground state", "method": {"name": "PBEsol", "program": "VASP 6.6.1", "in_general": "The crystal is relaxed with density functional theory in VASP, a plane-wave PAW code, using PBEsol, a GGA functional, with spin. DFT starts from a learned potential's guess (PET-MAD or PET-OMat) where that lies near the starting structure, and from the starting structure too where the guess goes far. A few collinear magnetic orders are tried wherever a moment survives, and the relaxation keeps the starting symmetry unless such an order lowers it. All this is at 0 K, for perfectly ordered crystals, without zero-point energy, spin–orbit coupling, a Hubbard U or long-range dispersion forces. VASP gives the energies, forces and stresses, and our own optimiser moves the atoms and the cell, with the stress corrected for the finite cutoff."}, "structure": {"cell": {"a": 6.658, "b": 10.637, "c": 11.242}, "sites": [["Ba", "4c", 0.25, 0.25, 0.1977], ["Sn", "8e", 0.2461, 0.5599, 0.4714], ["S", "4d", 0.25, 0.75, 0.3406], ["S", "8e", 0.05, 0.529, 0.6527], ["S", "8e", 0.0726, 0.1379, 0.4377]], "relaxed_in": "PBEsol", "starting_structure": "a measured one from the Crystallography Open Database", "before_relaxation": {"space_group": "Pccn", "cell": {"a": 6.674, "b": 10.607, "c": 11.394}, "sites": [["Ba", "4c", 0.25, 0.25, 0.198], ["Sn", "8e", 0.2465, 0.5596, 0.4728], ["S", "4d", 0.25, 0.75, 0.3455], ["S", "8e", 0.0501, 0.5292, 0.6492], ["S", "8e", 0.0702, 0.1349, 0.4349]]}}, "values": {"volume_Å3_per_atom": 24.88, "density_g_per_cm3": 4.46, "formation_energy_eV_per_atom": -0.88, "band_gap_eV": 1.51, "least_direct_gap_eV": 1.59, "magnetic_order": "none"}, "measured": ["Measured at an unlisted temperature: a = 6.674 Å, b = 10.607 Å and c = 11.394 Å (Luo et al., Inorganic Chemistry, 2012; COD 4331672). The relaxed volume is 1.3% smaller. In the measured cell, the relaxed fractional coordinates put every atom within 0.06 Å of its measured place."], "notes_on_the_results": {"notes": ["Relaxed BaSn₂S₅: space group Pccn, 32 atoms in the primitive cell, 24.88 Å³ per atom, 4.46 g/cm³", "Neighbours: Ba has 10 S at 3.18 to 3.51 Å. Sn has 5 S at 2.44 to 2.59 Å [SnS₅ trigonal bipyramid]. S1 has 2 Sn at 2.50 Å (108° apart) and 2 Ba at 3.36 Å. S2 has 2 Sn at 2.44 and 2.59 Å (90° apart) and 2 Ba at 3.29 and 3.51 Å. S3 has 2 Sn at 2.45 and 2.54 Å (95° apart) and 2 Ba at 3.18 and 3.37 Å. The shortest Sn–Sn distance is 3.57 Å.", "Formation energy: −0.880 eV per atom, from bcc Ba (space group Im-3m), white Sn (space group I4_1/amd; PBEsol puts this form 30 meV per atom lower than grey Sn) and orthorhombic S₈ (space group Fddd).", "Magnetism: no moments survive from a start with parallel spins.", "Band gap (PBEsol): 1.51 eV, indirect, from a point near k = (0, 0, 0.39) to Γ. At their nearest, the two edges' k-points lie 0.22 Å⁻¹ apart. The least direct gap is 1.59 eV, at Γ. Here k is in the reciprocal axes of the conventional cell."]}, "run_times": {"this_calculation": ["The learned potential PET-MAD, first guess at the structure, which DFT may not use (32 atoms): 12 s on 4 vCPUs (AMD EPYC).", "VASP, PBEsol single point, 2 runs (32 atoms): 4.2 min (8 k-points, spin-polarised, light settings) and 4.3 min (24 k-points) on 32 vCPUs (AMD EPYC).", "The learned potential PET-OMat, finite-difference Hessian to precondition DFT's relaxation (32 atoms): 22 s on 4 vCPUs (AMD EPYC).", "VASP, PBEsol relaxation (32 atoms, 8 k-points, 5 steps): 7.6 min on 32 vCPUs (AMD EPYC).", "VASP, PBEsol single point with band energies (32 atoms, 12 k-points, bands at 74 k-points): 22 min on 32 vCPUs (AMD EPYC).", "Together these used 20 vCPU-hours."]}}